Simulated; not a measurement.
{"formula": "Zr6C2ON3", "space_group": "C2/m", "property": "relaxed structure and formation energy", "method": {"name": "r²SCAN", "program": "dft", "known_error": "On compounds other than oxides and halides in our tests, it missed measured formation enthalpies by 0.06 eV per atom and volumes by 1.6% on average. Its competing phases and elements may have used one too. Put on one zero, their energies agreed within 0.13 meV per atom in nine of ten, but about one magnetic run in fifty ended in another state."}, "notes": ["A learned potential took the relaxation's first steps, and DFT finished it. No distortion of lower symmetry was looked for, except any that an order of spins or orbitals brings, so the crystal may be unstable against one.", "The hull is built from a list of measured and predicted phases of these elements, in the same method. Most of those were relaxed by a learned potential and then loosely by DFT, which in a few left the potential's cell as it was.", "In our tests the cohesive energies of 22 transition metals missed by 0.4 eV per atom on average, and a compound carries its elements' errors in proportion.", "The states at the Fermi level are averaged over about 0.1 eV.", "A label such as Zr1 counts that element's sites, in the structure's order.", "The formation energy is relative to ω-Zr (lower in r²SCAN than its usual form), graphite, O₂ molecules and N₂ molecules.", "Our list of phases has no other structure of this formula, so none was compared."], "values": {"formation_energy_eV_per_atom": -1.823, "energy_above_hull_meV_per_atom": 11, "cohesive_energy_eV_per_atom": 7.37, "band_gap_eV": 0.0, "states_at_fermi_level_per_eV_per_atom": 0.23, "unenhanced_sommerfeld_coefficient_mJ_per_K2_per_mol_of_atoms": 0.55, "density_g_per_cm3": 7.0, "volume_Å3_per_atom": 12.45, "magnetic_order": "none", "dimensions_of_bonding": 3, "is_polar": false, "nearest_neighbours_Å": {"Zr–N": 2.22, "Zr–C": 2.28, "Zr–O": 2.38}, "neighbours": {"Zr1": "3 N (1 at 2.22 and 2 at 2.34 Å), 2 C at 2.30 Å and 1 O at 2.42 Å [ZrN₃C₂O octahedron]", "Zr2": "3 N (1 at 2.25 and 2 at 2.36 Å), 2 C at 2.28 Å and 1 O at 2.38 Å [ZrN₃C₂O octahedron]", "C": "6 Zr (4 at 2.28 and 2 at 2.30 Å)", "O": "6 Zr (4 at 2.38 and 2 at 2.42 Å)", "N1": "6 Zr (2 at 2.22 and 4 at 2.36 Å)", "N2": "6 Zr (2 at 2.25, 2 at 2.34 and 2 at 2.36 Å)"}, "shortest_distances_of_other_pairs_Å": {"Zr–Zr": 3.17}, "lowest_mixture_of_other_formulas": [{"formula": "Zr6C3N2", "space_group": "C2/m", "share_of_atoms": 0.458, "formation_energy_eV_per_atom": -1.358, "structure_is_by_analogy": true}, {"formula": "Zr3CN2", "space_group": "Immm", "share_of_atoms": 0.25, "formation_energy_eV_per_atom": -1.675, "structure_is_from": "Alexandria"}, {"formula": "ZrN", "space_group": "P6_3/mmc", "share_of_atoms": 0.167, "formation_energy_eV_per_atom": -1.953, "structure_is_from": "our own calculations"}, {"formula": "ZrO2", "space_group": "P2_1/c", "share_of_atoms": 0.125, "formation_energy_eV_per_atom": -3.742, "structure_is_from": "the Materials Project"}], "energy_above_that_mixture_meV_per_atom": 11}, "structure": {"cell": {"a": 5.683, "b": 9.845, "c": 5.671, "beta": 109.68}, "sites": [["Zr", "4i", 0.2637, 0, 0.7412], ["Zr", "8j", 0.243, 0.3261, 0.7519], ["C", "4g", 0, 0.3343, 0], ["O", "2a", 0, 0, 0], ["N", "2d", 0, 0.5, 0.5], ["N", "4h", 0, 0.1676, 0.5]], "relaxed_in": "r²SCAN", "before_relaxation": {"source": "a calculated one from the Alexandria database", "space_group": "C2/m", "cell": {"a": 5.718, "b": 9.895, "c": 5.706, "beta": 109.59}, "sites": [["Zr", "4i", 0.2632, 0, 0.741], ["Zr", "8j", 0.2429, 0.326, 0.7514], ["C", "4g", 0, 0.3339, 0], ["O", "2a", 0, 0, 0], ["N", "2d", 0, 0.5, 0.5], ["N", "4h", 0, 0.168, 0.5]]}}, "notes_on_the_results": {"notes": ["Through its 2 C, 1 O and 3 N, each Zr shares edges with 12 Zr, and corners with 6 Zr (Zr–N/C/O–Zr 176 to 180°).", "The ZrN in the mixture lies 16 meV per atom below a measured form, which is in space group Fm-3m (COD 1538058).", "No lower state came from starting with parallel spins."]}, "run_times": {"relaxation_and_ground_state": ["The learned potential PET-MAD, first guess at the structure, which DFT may not use (12 atoms): 18 s on 4 vCPUs (AMD EPYC).", "r²SCAN single point, 2 runs (12 atoms): 9 s (6×6×6 k-mesh, light settings) and 19 s (63 k-points, spin-polarised) on 4 vCPUs (AMD EPYC).", "r²SCAN single point, 3 runs (12 atoms): from 8 s (6×6×6 k-mesh, spin-polarised, light settings) to 11 s (576 k-points) on 16 vCPUs (AMD EPYC), summing to 27 s.", "r²SCAN relaxation, 2 runs (12 atoms): 13 s (256 k-points, 5 steps) and 17 s (576 k-points, 3 steps) on 16 vCPUs (AMD EPYC).", "r²SCAN single point with band energies (12 atoms, 288 k-points, bands at 452 k-points): 17 s on 16 vCPUs (AMD EPYC).", "Together these used 23 vCPU-minutes."]}}